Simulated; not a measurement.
{"formula": "CaAg4Au", "space_group": "F-43m", "property": "optical response and colour of a metal", "method": {"name": "r²SCAN", "program": "dft", "known_error": "In our tests on 21 metals, its reflectance near 633 nm missed the measured one by 4 percentage points in the median, but by 19 to 28 in copper, TiN and AuAl₂, and in an earlier test by 38 in VN."}, "notes": ["The spectrum is that of independent particles, without local fields or spin–orbit coupling. The free electrons' damping isn't calculated, but taken as 0.1 eV. The transitions between bands are smeared by 0.1 eV, and their lifetimes, which would smooth peaks and dips, are left out.", "A reflectance is a flat surface's at normal incidence, and the colour is that of its mirror reflection in daylight. They and ε are means over polarisations. The film is free-standing and has that mean ε, and the sunlight is AM1.5G. The sphere is far smaller than the wavelength, and a value for a range is a mean over photon energy.", "r²SCAN puts the filled d bands of Ag too high, so any transitions from them begin too low, in a true metal by some tenths of an eV.", "The lowest plasmon is taken as the first energy at which ε₁ rises through zero with an ε₂ under 2, or under 5 if that zero is sharp. The strongest peak of energy loss can lie far higher. Over 8 eV ε₁ often grazes zero, so the plasmon can be many eV wide, and another zero could have counted. Its energy hasn't been tested against measurement."], "structure": {"cell": {"a": 7.787}, "sites": [["Ca", "4a", 0, 0, 0], ["Ag", "16e", 0.6247, 0.6247, 0.6247], ["Au", "4c", 0.25, 0.25, 0.25]], "relaxed_in": "r²SCAN", "starting_structure": "a calculated one from the Alexandria database"}, "values": {"unscreened_plasma_energy_of_free_electrons_eV": 5.48, "lowest_plasmon_eV": 9.09, "interband_onset_eV": null, "reflectance_percent": {"450 nm": 57, "550 nm": 67, "633 nm": 74, "650 nm": 75}, "permittivity_at_633_nm": {"ε1": -13, "ε2": 10}, "interband_ε2": {"0.5 eV": 38, "0.75 eV": 43, "1 eV": 42, "1.25 eV": 28, "1.5 eV": 19, "2 eV": 9.0, "3 eV": 4.6, "5 eV": 2.9}, "plasmonic_quality_−ε1/ε2_at_633_nm": 1.3, "colour_CIELAB": {"L*": 86, "a*": 1, "b*": 9, "C*": 9}, "sunlight_absorbed_by_an_opaque_piece_percent": 29, "daylight_through_a_10_nm_film_percent": 40, "absorption_of_a_small_sphere_in_water_um2_per_um3": {"400 to 700 nm": 34, "700 to 1350 nm": 3.7}, "mean_interband_ε2_from_800_to_2500_nm": 35}, "ground_state": {"method": "r²SCAN", "program": "dft", "energy_above_hull_meV_per_atom": 73, "magnetic_order": "none"}, "notes_on_the_results": {"notes": ["The mean ε₁ first rises through zero at 3.34 eV, but with an ε₂ of 4.9 that is too damped to count as a plasmon. With such a loss a zero counts only if its width is under a fifth of its energy, and this one's width is 1.17 eV. The lowest zero that is sharp, or has little loss, is the plasmon at 9.09 eV.", "Up to 8 eV, the mean ε₂ of the transitions between bands has local peaks of 6.9 at 3.7 eV and 3.8 at 6.6 eV. It is already over 1 at 0.3 eV, the lowest energy that is looked at, so no onset is given. A clear window, in which it stays under 1 just above the plasmon, is looked for only where the plasmon lies under 5 eV.", "Between 0.5 and 5 eV, a small sphere of it in water absorbs with its most prominent peak at 3.10 eV, where its cross-section for each volume is 70 μm² per μm³ and ε is −2.4 + 4.5i. By 5 eV that cross-section has risen further, to 139. The sphere's plasmon needs ε₁ near −3.5 and a small ε₂."]}, "run_times": {"this_property": ["r²SCAN single point with independent-particle optics (6 atoms, 8×8×8 k-mesh, 94 bands, k·p interpolation between the k-points): 39 s on 4 vCPUs (AMD EPYC)."]}}